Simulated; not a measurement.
{"material": "rutile TiO₂ with 1 Al for Ti and 1 F for O in 8 formula units, in the lowest arrangement found, as a (101) film clamped to the lattice of RuO₂", "wanted": "its permittivity, soft modes and gap, as a capacitor's dielectric", "series": ["rutile TiO₂ with 1 Al for Ti in 8 formula units, made neutral, in the lowest arrangement found, as a (101) film clamped to the lattice of RuO₂: what makes it neutral changes", "rutile TiO₂ with 1 Al for Ti and 1 F for O in 8 formula units, in the lowest arrangement found, as a (hkl) film clamped to the lattice of RuO₂: the film's plane changes", "rutile TiO₂ with 1 Al for Ti and 1 F for O in 8 formula units, in the lowest arrangement found, as a (101) film clamped to the lattice of an electrode: the electrode changes"], "method": "Plane-wave PAW DFT in VASP 6.6.1 (a patched build, r10), at 0 K and without spin, in a neutral periodic cell, Ti₇AlO₁₅F. It has a cutoff of 600 eV, mostly the GW potentials, a correction for Pulay stress, and 16 k-points, moved a quarter of a step off Γ. The learned potential PET-MAD relaxed all 5 distinct arrangements of the added and missing atoms, and the film keeps the stress-free cell's. It then searched for distortions from 33 shaken starts, and PBEsol relaxed its lowest minimum. The arrangements had two searches, of which the second and longer favoured symmetric ones, and replaced the first only if PBEsol put it 3 meV per formula unit lower. Each functional relaxed the atoms and the lattice itself, and went on downhill wherever a vibration at Γ was unstable, alone or with a strain, whose stiffness was taken from the learned potential. So only distortions with this cell's period were tried. The film is a bulk cell with no surfaces, which can stretch and shear out of its plane. Its strain is counted from the stress-free cell's lattice in the same functional, with the shear that its dopants' order gives it, and is positive in tension. The electrode gives only its lattice, which is relaxed in that functional without spin. The misfit is between the two crystals' lattices, each averaged to its ideal phase's symmetry. Force constants are by central differences: along all 69 directions in PBEsol, and along the soft and polar ones (13 in r²SCAN+rVV10 and 12 in the LDA) in the others, with PBEsol's between the rest. Optical permittivities and Born charges are by perturbation theory, which VASP doesn't have for meta-GGAs. So each permittivity that is labelled r²SCAN+rVV10 has that functional's structure and forces, but PBEsol's optical part and Born charges on that structure. For fields of 1 MV/cm, the atoms are relaxed at fixed strain under the field's forces on their zero-field Born charges, with the symmetry that the field leaves. Gaps are on a finer mesh through Γ. A hybrid's is for the r²SCAN+rVV10 structure, as PBEsol's gap there plus the hybrid's change from it on a coarse mesh. The dielectric-dependent hybrid is PBE0 with its share of exact exchange set to 1 over PBEsol's mean optical permittivity there.", "definitions": "Permittivities are relative and at fixed strain, for one domain with classical ions at 0 K, and have no part from moving walls, hopping defects or carriers. a, b and c are the conventional axes of the ideal rutile structure, as this cell deforms them. Where it shears them, values along a, b and c are along the three perpendicular directions that lie nearest to them. A mean is a third of the trace. A numerical range is for every force constant being 0.1 eV/Å² stiffer or softer, and a permittivity is given as over a value where a direction that carries a dipole is too flat to resolve. The permittivity between two fields is the change in electric displacement over the change in field, each applied to the relaxed cell. An axis's soft mode is the lowest transverse vibration that gives at least a tenth of the ions' permittivity along it, or else the one that gives most. Where several give about a tenth, a slight change in the forces can change which that is. Even with no strain, a film's plane can split equal vibrations, and so their share. A negative frequency is an imaginary one. A polar distortion is one that allows a polarisation which the ions on their ideal sites wouldn't, and may be only a dopant's off-centring. Shifts are from the nearest ideal sites, less the anions' mean shift. Their polarisation has no part from the electrons, and includes that of the atoms that move around a dopant or vacancy, which isn't ferroelectricity. Space groups hold within 0.012 Å, and coordinations are Hoppe's effective ones. A cell's framework is the bonds of the cations on Ti's sites, up to 1.3 times each one's mean length. The cell counts as its phase while it keeps most of the ideal framework's bonds, gains few others, and keeps roughly its shape, so it may be tilted, distorted, or rebuilt around a dopant.", "known_errors": ["Against measurements, where the first method is judged by marks that were set beforehand. In these checks alone, a cell with any polar distortion counts as having a 1/ε of 0, since none of the measured crystals is ferroelectric.", "1/ε of rutile, anatase, SnO₂ and GeO₂ at room temperature, in r²SCAN+rVV10, PBEsol and the LDA: 7 values are off by a mean 27%, 31% and 21%, or with signs −23%, −31% and −19% (mark 20%). That misses.", "1/ε of rutile, titanates and BaZrO₃ under 50 K, in r²SCAN+rVV10, PBEsol and the LDA: 6 values are off by a mean 32%, 49% and 31%, or with signs −27%, −49% and −2.7% (mark 20%). That misses.", "1/ε between undoped oxides or their axes, in r²SCAN+rVV10, PBEsol and the LDA: 20 changes are off by 23%, 24% and 26% of their mean size (mark 50%); the sign is right in 20, 20 and 20 of 20 (mark 80%). That passes. Scored again afterwards, with each polar cell's own permittivity: 20 changes are off by 24%, 26% and 26% of their mean size; the sign is right in 20, 19 and 20 of 20.", "1/ε with doping or alloying, in rutile, perovskites and MgO, where Al in rutile has only a sign, in r²SCAN+rVV10, PBEsol and the LDA: 7 changes are off by 132%, 122% and 136% of their mean size (mark 50%); the sign is right in 8, 5 and 7 of 10 (mark 80%). That misses. Scored again afterwards, with each polar cell's own permittivity: 7 changes are off by 62%, 72% and 63% of their mean size; the sign is right in 8, 6 and 7 of 10.", "Anatase's soft mode under strain, with no measurement on strained rutile, in r²SCAN+rVV10, PBEsol and the LDA: 3 changes are off by 113%, 121% and 62% of their mean size (mark 50%); the sign is right in 3, 3 and 3 of 3 (mark 100%). That misses.", "SrTiO₃'s permittivity between ±1 MV/cm at room temperature, from a fit that is probably extrapolated, and which of two directions in rutile a field lowers more, in r²SCAN+rVV10, PBEsol and the LDA: 1 value is off by 39%, 54% and 17%, or with signs 39%, 54% and 17% (mark 30%); the sign is right in 1, 1 and 1 of 1 (mark 100%). That misses.", "Undoped oxides' soft modes at room temperature, in r²SCAN+rVV10, PBEsol and the LDA: 11 values are off by a mean 17%, 27% and 15%, or with signs −14%, −27% and −9% (mark 15%). That misses.", "Lattice constants from rutile to RuO₂, IrO₂ and SnO₂, in r²SCAN+rVV10, PBEsol and the LDA: 6 changes are off by 10%, 17% and 16% of their mean size (mark 20%); the sign is right in 6, 6 and 6 of 6 (mark 100%). That passes.", "Undoped oxides' lattice constants at room temperature, in r²SCAN+rVV10, PBEsol and the LDA: 12 values are off by a mean 0.2%, 0.3% and 1.2%, or with signs −0.2%, −0.3% and −1.2% (mark 0.5%). That passes.", "Undoped oxides' optical permittivity, which for the first method is PBEsol's on its structure, in r²SCAN+rVV10, PBEsol and the LDA: 7 values are off by a mean 15%, 16% and 15%, or with signs 15%, 16% and 15% (mark 10%). That misses.", "Undoped oxides' gaps, mostly optical ones, in HSE06, the dielectric-dependent hybrid, r²SCAN+rVV10, PBEsol and the LDA: 18 values are off by a mean 8%, 6%, 29%, 42% and 40%, or with signs −2.6%, 3.0%, −29%, −42% and −40% (mark 10%); 11 changes are off by 38%, 20%, 38%, 48% and 43% of their mean size (mark 50%); the sign is right in 10, 11, 10, 9 and 10 of 11 (mark 80%). That passes.", "Undoped rutile TiO₂ is much too soft here. Its permittivity in r²SCAN+rVV10 is about 270 along a and 440 along c, against a measured 90 and 167 at room temperature, and 115 and 251 at 4 K (Samara and Peercy). So it probably turns polar too readily with strain or dopants. In PBEsol even the stress-free crystal distorts, by its vibration at (½, ½, ¼), which the real one doesn't.", "A ferroelectric cell's permittivity is that of one frozen domain. So a dopant or strain that makes it more polar can lower it here, and yet raise it at room temperature, by bringing the Curie point nearer. No such permittivity has a check against measurements.", "A finer k-mesh moved a soft mode's force constant by up to 0.1 eV/Å² in rutile, anatase and SrTiO₃, which is about 3% of a permittivity of 100, and 30% of one of 1,000. Equivalent axes can differ by as much. Four cases were repeated whole on finer meshes, which moved their gaps by under 1%.", "In the first 63 repeats in Quantum ESPRESSO, with other potentials, PBEsol's 1/ε differed by a median 3%. Soft crystals differed more: KTaO₃'s permittivity was about 330 here and 2,500 there, and BaO's 109 and 75.", "A doped cell is one arrangement, and not an average over them. So the arrangement, and the cell's shape, can decide the sign of a change, and of a trend with the share.", "The learned potential slightly favours polar forms. Of the first 135 cells that were searched again from another seed, two ended lower, by 1 and 4 meV per formula unit. "], "static_permittivity_normal_to_the_film": {"r²SCAN+rVV10": 94.8, "PBEsol": 121, "LDA": 94.2}, "static_permittivity_along_a_b_c": {"r²SCAN+rVV10": [83.0, 70.5, 104], "PBEsol": [88.7, 74.7, 135], "LDA": [87.0, 71.9, 99.3]}, "mean_static_permittivity": {"r²SCAN+rVV10": 85.7, "PBEsol": 99.6, "LDA": 86.1}, "principal_static_permittivities": {"r²SCAN+rVV10": [63.8, 86.5, 107], "PBEsol": [69.7, 91.5, 138], "LDA": [62.5, 92.6, 103]}, "optical_permittivity_along_a_b_c": {"PBEsol on the r²SCAN+rVV10 structure": [6.49, 6.31, 7.39], "PBEsol": [6.45, 6.27, 7.37], "LDA": [6.55, 6.37, 7.45]}, "normal to the film": {"static_permittivity's_numerical_range": {"r²SCAN+rVV10": [91.7, 98.2], "PBEsol": [115, 126], "LDA": [91.1, 97.8]}, "permittivity_between_fields_of_±1_MV_per_cm": {"r²SCAN+rVV10": 92.9, "PBEsol": 113, "LDA": 92.9}, "polarisation_gained_in_each_field_uC_per_cm2": {"r²SCAN+rVV10": [8.14, 8.13], "PBEsol": [9.77, 10.06], "LDA": [8.23, 8.03]}, "energy_stored_in_each_field_J_per_cm3": {"r²SCAN+rVV10": [4.04, 4.0], "PBEsol": [4.72, 4.84], "LDA": [4.1, 3.95]}}, "soft_mode_along_a_b_c_per_cm": {"r²SCAN+rVV10": [76, 169, 125], "PBEsol": [96, 109, 109], "LDA": [68, 68, 128]}, "its_share_of_the_ions'_permittivity": {"r²SCAN+rVV10": [0.12, 0.17, 0.58], "PBEsol": [0.15, 0.16, 0.29], "LDA": [0.19, 0.15, 0.52]}, "the_cell's_lowest_and_highest_optical_vibration_per_cm": {"PBEsol": [71, 824]}, "gap_eV": {"r²SCAN+rVV10": 2.47, "PBEsol": 2.1, "LDA": 2.08, "HSE06": 3.68, "dielectric-dependent hybrid": 3.47}, "dielectric-dependent_hybrid's_share_of_exact_exchange": 0.149, "space_group": {"r²SCAN+rVV10": "P1, whose arrangement is itself polar", "PBEsol": "P1, whose arrangement is itself polar", "LDA": "P1, whose arrangement is itself polar"}, "a_b_c_A": {"r²SCAN+rVV10": [4.599, 4.466, 2.953], "PBEsol": [4.605, 4.466, 2.947], "LDA": [4.567, 4.43, 2.925]}, "angles_deg": {"r²SCAN+rVV10": [90.0, 89.4, 89.2], "PBEsol": [90.0, 89.1, 89.1], "LDA": [90.0, 89.3, 89.3]}, "volume_per_formula_unit_A3": {"r²SCAN+rVV10": 30.32, "PBEsol": 30.3, "LDA": 29.58}, "mean_polar_shift_of_Ti_along_a_b_c_A": {"r²SCAN+rVV10": [-0.01, -0.012, -0.051], "PBEsol": [-0.014, -0.014, -0.054], "LDA": [-0.006, -0.008, -0.049]}, "polarisation_of_the_ions'_shifts_by_formal_charges_uC_per_cm2": {"r²SCAN+rVV10": 9.0, "PBEsol": 9.8, "LDA": 8.5}, "as_a_film": {"normal_along_a_b_c": [0.54, 0.0, 0.84], "electrode's_a_c_A": {"r²SCAN+rVV10": [4.466, 3.106], "PBEsol": [4.466, 3.094], "LDA": [4.43, 3.077]}, "strain_of_a_c_that_sets_the_plane_percent": {"r²SCAN+rVV10": [-2.29, 5.54], "PBEsol": [-2.54, 5.42], "LDA": [-2.36, 5.59]}, "mean_stress_in_the_plane_GPa": {"r²SCAN+rVV10": -3.7, "PBEsol": -4.3, "LDA": -3.9}, "energy_over_the_stress-free_cell_meV_per_formula_unit": {"r²SCAN+rVV10": 9.6, "PBEsol": 12.6, "LDA": 9.9}}, "what_explains_them_in_r²SCAN+rVV10": {"by_element": {"Al": {"mean_bond_A": 1.896, "shortest_bond_A": 1.882, "coordination": 6.0, "largest_shift_A": 0.03, "mean_PBEsol_born_charge_along_a_b_c_e": [3.64, 3.55, 3.85]}, "Ti": {"mean_bond_A": 1.936, "shortest_bond_A": 1.796, "coordination": 5.7, "largest_shift_A": 0.21, "mean_PBEsol_born_charge_along_a_b_c_e": [5.97, 5.73, 6.9]}, "O": {"largest_shift_A": 0.09, "mean_PBEsol_born_charge_along_a_b_c_e": [-2.92, -2.81, -3.36]}, "F": {"largest_shift_A": 0.1, "mean_PBEsol_born_charge_along_a_b_c_e": [-1.61, -1.56, -1.68]}}, "framework's_bonds": {"ideal": 48, "lost": 0, "new": 0}, "valence_edge": {"over_the_mean_potential_at_the_oxygen_cores_eV": 122.7, "elements'_shares": {"O": 0.97}}, "conduction_edge": {"over_the_mean_potential_at_the_oxygen_cores_eV": 125.17, "elements'_shares": {"Ti": 0.94, "O": 0.06}}}, "changes": {"from": "rutile TiO₂ with 1 Al for Ti and 1 F for O in 8 formula units, in the lowest arrangement found, stress-free", "1000 over the mean static permittivity": {"r²SCAN+rVV10": 0.7, "PBEsol": 1.1, "LDA": 1.1, "methods_agree_on_the_sign": "yes"}, "the gap, in eV": {"r²SCAN+rVV10": 0.04, "PBEsol": 0.03, "LDA": 0.04, "HSE06": 0.03, "dielectric-dependent hybrid": 0.02, "methods_agree_on_the_sign": "too close to tell"}}, "r²SCAN+rVV10_structure": {"cell_A": [[4.63, 4.497, -0.152], [4.563, -4.435, -0.156], [-4.86, -0.029, -5.747]], "fractional_positions": {"Al": "0.3705 0.8715 0.7434", "Ti": "0.1224 0.6349 0.2676; 0.8885 0.3850 0.7696; 0.2397 0.2509 0.5020; 0.6204 0.1359 0.2715; 0.0312 0.9997 0.9968; 0.7383 0.7475 0.4963; 0.4951 0.4944 0.9904", "O": "0.3816 0.1730 0.7471; 0.3691 0.5743 0.7486; 0.0562 0.7595 0.5050; 0.4472 0.7456 0.5053; 0.1140 0.3176 0.2455; 0.1277 0.9273 0.2436; 0.1989 0.4935 0.0024; 0.8678 0.0714 0.7503; 0.8823 0.6786 0.7493; 0.5513 0.2574 0.4990; 0.9436 0.2422 0.4993; 0.6330 0.4243 0.2460; 0.3106 0.0024 0.9904; 0.6187 0.8215 0.2477; 0.8046 0.5082 0.0006", "F": "0.6870 0.9834 0.9823"}}, "notes_on_the_results": {"doubts": ["The dopants have one of several orientations to the film, the same at every strain. In the stress-free cell, PBEsol's permittivity is 134 normal to this plane, and 134 to 155 over the planes that are equivalent without dopants or distortions."]}, "run_times": ["a search with the learned potential PET-MAD, 3 runs (12 to 24 atoms): 31 to 152 s each on 16 vCPUs (AMD EPYC).", "a search with the learned potential PET-MAD (24 atoms): 161 s on 32 vCPUs (AMD EPYC).", "PBEsol relaxation in VASP, 8 runs (12 to 24 atoms): 234 to 398 s each on 16 vCPUs (AMD EPYC, Intel Xeon).", "PBEsol forces on displaced atoms in VASP, 20 runs (24 atoms): 505 to 1,081 s each on 16 vCPUs (AMD EPYC, Intel Xeon).", "r²SCAN+rVV10 relaxation in VASP, 3 runs (12 to 24 atoms): 559 to 1,019 s each on 16 vCPUs (AMD EPYC).", "PBEsol permittivity and Born charges by perturbation theory in VASP, 3 runs (24 atoms): 864 to 2,360 s each on 16 vCPUs (AMD EPYC).", "r²SCAN+rVV10 forces on displaced atoms in VASP, 12 runs (24 atoms): 437 to 1,150 s each on 16 vCPUs (AMD EPYC, Intel Xeon).", "r²SCAN+rVV10 relaxation under constant forces in VASP, 2 runs (24 atoms): 1,326 to 1,435 s each on 16 vCPUs (AMD EPYC, Intel Xeon).", "r²SCAN+rVV10 levels on a fine mesh in VASP (24 atoms): 503 s on 16 vCPUs (AMD EPYC).", "PBEsol relaxation under constant forces in VASP, 2 runs (24 atoms): 193 to 254 s each on 16 vCPUs (Intel Xeon).", "PBEsol levels on a fine mesh in VASP, 3 runs (24 atoms): 182 to 312 s each on 16 vCPUs (AMD EPYC, Intel Xeon).", "LDA relaxation in VASP, 3 runs (12 to 24 atoms): 398 to 770 s each on 16 vCPUs (AMD EPYC).", "LDA forces on displaced atoms in VASP, 5 runs (24 atoms): 154 to 647 s each on 16 vCPUs (AMD EPYC, Intel Xeon).", "LDA permittivity and Born charges by perturbation theory in VASP (24 atoms): 739 s on 16 vCPUs (Intel Xeon).", "LDA relaxation under constant forces in VASP, 2 runs (24 atoms): 180 to 223 s each on 16 vCPUs (Intel Xeon).", "LDA levels on a fine mesh in VASP (24 atoms): 187 s on 16 vCPUs (Intel Xeon).", "HSE06 single point in VASP, 2 runs (24 atoms): 399 to 528 s each on 32 vCPUs (AMD EPYC, Intel Xeon).", "dielectric-dependent hybrid single point in VASP (24 atoms): 409 s on 32 vCPUs (AMD EPYC)."]}